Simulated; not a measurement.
{"formula": "Li2Al2Si4O11(OH)2·H2O", "space_group": "P1", "property": "refractive index and optical absorption", "method": {"name": "r²SCAN by independent particles, moved to HSE06's gap, without excitons, local fields, phonons or spin–orbit coupling", "program": "dft", "known_error": "In our tests on 54 crystals with direct gaps over 1.2 eV, it missed the refractive index measured below the gap by 3% on average, while Abbe numbers were about a quarter too high, and absorption near the edge was often only half the measured."}, "notes": ["The onsets share the error of HSE06's gap. In our tests on 19 crystals other than halides to which it gave over 6 eV, HSE06 missed the measured gap, mostly an edge of absorption, by 0.65 eV on average, and was usually too narrow.", "The remaining notes are on the crystal's structure and ground state.", "The gap in r²SCAN is typically 20 to 30% too narrow, by our tests."], "caution": "The crystal's structure or ground state is in some doubt; see the notes after the results.", "values": {"refractive_index_at_long_wavelengths": 1.51, "electronic_permittivity": 2.28, "refractive_index_at_589_nm": 1.52, "refractive_index_at_589_nm_by_polarisation": {"at 30° from b": 1.51, "at 36° from a": 1.52, "at 33° from c": 1.53}, "birefringence_at_long_wavelengths": 0.023, "birefringence_at_589_nm": 0.024, "abbe_number": 79, "onset_of_direct_absorption_at_1_per_μm_eV": 6.74, "onset_above_band_gap_eV": 0.62, "onset_of_direct_absorption_at_10_per_μm_eV": 8.46, "direct_absorption_at_589_nm_per_μm": 0, "efficiency_of_an_ideal_solar_cell_0.5_μm_thick_by_direct_absorption_percent": 0.0}, "measured": ["Measured on LiAlSi2O6(H2O) (bikitaite, P21/m): refractive index 1.51 (at 589 nm, least principal value).", "Measured on LiAlSi2O6(H2O) (bikitaite, P21/m): refractive index 1.523 (at 589 nm, greatest principal value)."], "structure": {"cell": {"a": 4.95, "b": 7.528, "c": 8.412, "alpha": 68.09, "beta": 87.69, "gamma": 88.19}, "sites": [["Li", "1a", 0, 0, 0], ["Li", "1a", 0.4866, 0.2975, 0.4026], ["Al", "1a", 0.4751, 0.2279, 0.0877], ["Al", "1a", 0.9841, 0.2756, 0.5978], ["H", "1a", 0.424, 0.6695, 0.2647], ["H", "1a", 0.5353, 0.5509, 0.1611], ["H", "1a", 0.8354, 0.5676, 0.4058], ["H", "1a", 0.9736, 0.6668, 1.0294], ["Si", "1a", 0.3435, 0.6703, 0.8506], ["Si", "1a", 0.4865, 0.0888, 0.7949], ["Si", "1a", 0.8544, 0.6856, 0.6176], ["Si", "1a", 0.9752, 0.1019, 0.328], ["O", "1a", 0.1178, 0.2273, 0.4229], ["O", "1a", 0.128, 0.7487, 0.9969], ["O", "1a", 0.1698, 0.1017, 0.1686], ["O", "1a", 0.1743, 0.169, 0.778], ["O", "1a", 0.0659, 0.6293, 0.7659], ["O", "1a", 0.4508, 0.4759, 0.0049], ["O", "1a", 0.5154, 0.8693, 0.8142], ["O", "1a", 0.5615, 0.5739, 0.2693], ["O", "1a", 0.6231, 0.1145, 0.9569], ["O", "1a", 0.6483, 0.2143, 0.6196], ["O", "1a", 0.6821, 0.1917, 0.2615], ["O", "1a", 0.5493, 0.6373, 0.681], ["O", "1a", 0.9206, 0.8885, 0.4676], ["O", "1a", 0.9456, 0.5361, 0.5088]], "relaxed_in": "r²SCAN", "starting_structure": "a calculated one from the Materials Project"}, "ground_state": {"method": "r²SCAN", "program": "dft", "energy_above_hull_meV_per_atom": 84, "magnetic_order": "none"}, "notes_on_the_results": {"notes": ["Every transition is moved up by 1.19 eV, which makes the least direct gap 6.12 eV, as in HSE06. That is also its band gap.", "The transition across r²SCAN's least direct gap, at Γ, is weak: its Kane energy 2|p|²/m is 0.02 eV, as a mean over polarisations. The first transition at that point whose mean Kane energy is 1 eV or more lies 1.96 eV higher.", "Direct absorption that is under 1 per μm, but can still matter in a thick piece, begins at the least direct gap of 6.12 eV.", "Some polarisation reaches 1 per μm at 6.64 eV, and at 7.50 eV all of them do, a spread of 0.86 eV. The first polarisation lies at 45° from c and the last at 46° from b, 90° apart.", "The remaining notes are on the crystal's structure and ground state.", "The crystal's relaxation moved far from the starting structure.", "Another structure of this formula, a measured one (COD 9005576) in space group P1 too but with its atoms arranged differently, lies 82 meV per atom below the crystal."]}, "run_times": {"this_property": ["HSE06 single point with band energies (26 atoms, 24 k-points, bands at 5 k-points): 23 s on 16 vCPUs (AMD EPYC).", "r²SCAN single point with independent-particle optics (26 atoms, 60 k-points, 30-point k-mesh for the optics, 126 bands, k·p interpolation between the k-points): 28 s on 16 vCPUs (AMD EPYC).", "r²SCAN single point with independent-particle optics (26 atoms, 60 k-points, 1 k-point for the optics, 45 empty bands): 19 s on 16 vCPUs (AMD EPYC).", "Together these used 19 vCPU-minutes."]}}